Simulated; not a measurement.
{"material": "amorphous Si₈₈Al₇Ca₅ oxynitride with 51% N", "family": "silicate glasses and oxynitrides", "design": {"base": "Si", "second": "Ca", "second_percent": 5, "third": "Al", "third_percent": 7, "fourth": null, "fourth_percent": 0, "nitrogen": 51}, "nominal_atomic_percent": {"Al": 2.77, "Ca": 1.98, "N": 30.81, "O": 29.6, "Si": 34.84}, "method": "The learned potential PET-MAD-S 1.6 cooled 6 melts of about 100 atoms (starting temperature 3700 to 4300 K) at 82 to 94 K/ps, with its pressure corrected to DFT's, to 45% of their starting temperature, and then to 300 K in a few ps. r²SCAN+rVV10 then relaxed each glass's atoms and volume at 0 K. Springs kept the hot anions from pairing. So fast a quench leaves more disorder than a real glass has, and the composition may really crystallise or unmix. VASP then calculated the cells in r²SCAN+rVV10 at one k-point, without spin. A cell counts as relaxed if no force is over 0.15 eV/Å. A learned potential proposes how the ions follow a strain or a field, and directions in which it slides are pinned. That can leave one cell's modulus a fifth too high. The moduli are Voigt's averages, an upper bound. Neighbours are counted within 1.32 times the cation's usual distance to its three nearest anions, and their means are over the cations. The mean bond length averages each kind of bond's median. The formation energy is from the elements' crystals and molecules, whose runs had their own cutoff and k-meshes, with no correction. The electrons' responses are plain r²SCAN's. The spectrum is of independent electrons on a finer mesh, with the empty bands raised by HSE06's shift. Tauc's line is fitted where α is 30,000 to 200,000 per cm, and no gap is given where it ends well below the cells' lowest transitions. The index is at 633 nm, from ε∞ in a finite field, with that spectrum's dispersion.", "check_against_measurements": {"summary": "Against measurements on dense films and bulk glasses of oxides and oxynitrides, this method's mean error, and its root-mean-square error in a change, were: density 1% low and 5% (45 cases); Young's modulus 18% low and 21% (29 cases); index 1% high and 3% (34 cases); dielectric constant κ 3% low and 37% (76 cases); Tauc gap 13% low and 23% (31 cases, and 1 with no value). Over amorphous materials of all sorts, they were 1% high and 2% for 50 bond lengths, and 1% high and 13% for 53 coordination numbers. No formation energy or thermal conductivity was compared.", "properties": {"density": {"bar": "met", "least_change_taken_as_resolved": "12%"}, "Young's modulus": {"bar": "missed, with an error in a change of 21% (23% among films), against a bar of 11% and 64% for predicting no change", "least_change_taken_as_resolved": "26%"}, "refractive index": {"bar": "missed, with an error in a change of 4.1% among films, against a bar of 3.5% and 19% for predicting no change", "least_change_taken_as_resolved": "7%"}, "dielectric constant κ": {"bar": "missed, with an error in a change of 37% (45% among films), against a bar of 15% and 90% for predicting no change", "least_change_taken_as_resolved": "57%"}, "Tauc gap": {"bar": "missed, with an error in a change of 23%, against a bar of 9% and 39% for predicting no change", "least_change_taken_as_resolved": "26%"}, "mean bond length": {"bar": "missed, with an error in a change of 2.7% among films, against a bar of 2% and 22% for predicting no change", "least_change_taken_as_resolved": "4%"}, "mean coordination number": {"bar": "missed, with an error in a change of 13% (15% among films), against a bar of 10% and 69% for predicting no change", "least_change_taken_as_resolved": "17%"}}}, "density_g_per_cm3": {"mean": 2.822, "standard_error": 0.046, "cells": 6}, "youngs_modulus_gpa": {"mean": 160.623, "standard_error": 6.358, "cells": 6}, "refractive_index": {"mean": 1.806, "standard_error": 0.011, "cells": 4}, "static_dielectric_constant": {"mean": 7.231, "standard_error": 0.25, "cells": 4}, "tauc_gap_ev": {"mean": 5.064, "standard_error": 0.067, "cells": 4}, "mean_coordination": {"mean": 4.105, "standard_error": 0.019, "cells": 6}, "mean_bond_length_angstrom": {"mean": 1.766, "standard_error": 0.005, "cells": 6}, "formation_energy_ev_per_atom": {"mean": -1.951, "standard_error": 0.01, "cells": 6}, "reuss_lower_bound_on_youngs_modulus_gpa": 153.838, "neighbours": {"Al": {"N": {"number": 2.471, "median_distance_angstrom": 1.887}, "O": {"number": 1.588, "median_distance_angstrom": 1.781}}, "Ca": {"N": {"number": 2.583, "median_distance_angstrom": 2.525}, "O": {"number": 3.75, "median_distance_angstrom": 2.465}}, "N": {"Al": {"number": 0.227, "median_distance_angstrom": 1.887}, "Ca": {"number": 0.168, "median_distance_angstrom": 2.525}, "Si": {"number": 2.676, "median_distance_angstrom": 1.731}}, "O": {"Al": {"number": 0.152, "median_distance_angstrom": 1.781}, "Ca": {"number": 0.253, "median_distance_angstrom": 2.465}, "Si": {"number": 1.893, "median_distance_angstrom": 1.639}}, "Si": {"N": {"number": 2.368, "median_distance_angstrom": 1.731}, "O": {"number": 1.612, "median_distance_angstrom": 1.639}}}, "spectrum": {"note": "Near and below the gap it includes the defect states that so fast a quench leaves.", "photon_energy_ev": [4.1, 4.6, 5.1, 5.6, 6.1, 6.6, 7.1, 7.6, 8.1], "epsilon_2": [0.007, 0.021, 0.063, 0.144, 0.325, 0.588, 1.015, 1.475, 1.896]}, "notes_on_the_results": {"remarks": ["HSE06's highest filled and lowest empty levels at Γ, which may be a defect's, lie 4.42, 3.49, 4.58, 4.09 eV apart in the cells. It puts the six levels on each side of the gap 0.97 eV further apart, on average, than r²SCAN does.", "Tauc's line is fitted to the cells' mean r²SCAN spectrum of independent electrons, raised by that much, where α is 30,000 to 200,000 cm⁻¹. α first reaches 10,000 cm⁻¹ at 5.20 eV and 100,000 cm⁻¹ at 6.70 eV.", "The cells' own indices are 1.807, 1.827, 1.775, 1.813, and those cells' mean density is 2.852 g/cm³."]}, "run_times": ["melt and quench on the learned potential PET-MAD-S 1.6 (with VASP's single points, to correct its pressure), 6 runs (96 to 101 atoms): 5,523 to 5,953 s each on 4 vCPUs (AMD EPYC).", "r²SCAN+rVV10 relaxation in VASP, 6 runs (96 to 101 atoms): 192 to 388 s each on 16 vCPUs (AMD EPYC, Intel Xeon).", "r²SCAN response to a field in VASP, 4 runs (96 to 101 atoms): 364 to 616 s each on 16 vCPUs (AMD EPYC, Intel Xeon).", "r²SCAN+rVV10 force constants in VASP, 4 runs (96 to 101 atoms): 305 to 610 s each on 16 vCPUs (AMD EPYC, Intel Xeon).", "r²SCAN+rVV10 elastic constants in VASP, 6 runs (96 to 101 atoms): 335 to 1,183 s each on 16 vCPUs (AMD EPYC, Intel Xeon).", "HSE06 levels in VASP, 4 runs (96 to 101 atoms): 78 to 109 s each on 16 vCPUs (Intel Xeon).", "r²SCAN optical spectrum in VASP, 4 runs (96 to 101 atoms): 485 to 805 s each on 16 vCPUs (AMD EPYC, Intel Xeon)."]}